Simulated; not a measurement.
{"subject": "InGaZnO₄ with Ta on 11.1% of the Ga sites (1.4×10²¹ cm⁻³)", "series": ["Dopants on 11.1% of the Ga sites of InGaZnO₄ (1.4×10²¹ cm⁻³)", "Ta on Ga in InGaZnO₄"], "host": {"name": "InGaZnO₄", "space_group": "R3m", "conventional_vectors_ang": {"a": [-1.655, 2.867, 0.0], "b": [3.311, 0.0, 0.0], "c": [0.0, 0.0, -25.765]}, "about": "Its lattice was relaxed beforehand in our DFT code, with r²SCAN. It's a crystal with its Ga and Zn in separate layers. Real IGZO has those mixed, and in transistors is mostly amorphous.", "conduction_edge_at": "Γ", "valence_edge_at": "0.33 of the way from Γ to Z"}, "cell": {"about": "One neutral dopant in a periodic cell with the undoped lattice, so the dopants form an ordered array, all of them substitutional, with no pairs, clusters or compensating defects. It doesn't show whether so much can be dissolved, or how much of it would be active in a real sample. In particular, one neutral dopant can't form a negative DX centre by taking another's electron.", "formula": "Zn9In9Ga8O36Ta", "nearest_dopants_apart_ang": 9.9, "vectors_ang": [[-4.966, 8.601, 0.0], [9.932, 0.0, 0.0], [4.966, -0.956, -8.588]]}, "structure": {"method": "r²SCAN in VASP 6.6.1 (our patched build), on a k-mesh of 3×3×3, through Γ, with our own optimiser. PBEsol first relaxed 6 starts with no symmetry in a cell of 63 atoms: the dopant on its site, with its neighbours moved out or in, with a bond broken in either of two ways, and shaken. r²SCAN then relaxed the lowest few there, each with the symmetry that it nearly had, and the best once more with no symmetry and a bond stretched. That search was repeated in a cell of 28 atoms, where free electrons cost more, and its best form, if new, was tried too. A form with less symmetry is taken only if it's lower by about 0.03 eV. In r²SCAN, a dopant whose valence differs from the replaced atom's began with a moment, and unless one is given lost it, or was lower without it. A hybrid's own relaxation, which wasn't run, might trap a carrier that this leaves free.", "known_error": "The search can miss a lower form for a dopant with two or more spare electrons. ", "site": "Ga site, beside 5 O", "point_group": "m", "dopant's_move_ang": 0.0, "bonds_ang": ["O 1.888", "O 1.890", "O 1.890", "O 1.965", "O 1.991"], "the_replaced_atom's_bonds_ang": ["O 1.911", "O 1.911", "O 1.911", "O 1.954", "O 1.971"], "atoms_near_the_dopant_ang": ["Ta 0.000 0.000 0.000", "O 0.000 -1.888 -0.008", "O -1.635 0.949 -0.006", "O 1.635 0.949 -0.006", "O 0.000 -0.005 1.965", "O 0.000 -0.002 -1.991", "Zn -1.706 1.002 -2.604", "Zn 1.706 1.002 -2.604", "Zn 0.000 -1.980 -2.634", "Ga 1.698 -2.899 0.012", "Ga -1.698 -2.899 0.012", "Ga 3.362 -0.022 0.006", "Ga -3.362 -0.022 0.006", "Ga -1.663 2.932 0.019", "Ga 1.663 2.932 0.019", "In -1.677 0.970 3.109", "In 1.677 0.970 3.109", "In 0.000 -1.943 3.150", "O 3.272 0.013 1.933", "O -3.272 0.013 1.933", "O 1.619 -2.839 1.946", "O -1.619 -2.839 1.946", "O -1.647 2.837 1.949", "O 1.647 2.837 1.949", "O 1.629 -2.855 -1.948", "O -1.629 -2.855 -1.948", "O 3.288 0.016 -1.950", "O -3.288 0.016 -1.950", "O -1.663 2.851 -1.937", "O 1.663 2.851 -1.937", "O 3.316 -1.915 -0.029", "O -3.316 -1.915 -0.029", "O 0.000 3.833 -0.028"], "other_forms": [{"energy_over_it_eV": 0.12, "site": "Ga site, beside 5 O", "point_group": "1", "keeps_the_site's_symmetry": false, "dopant's_move_ang": 0.19, "bonds_ang": ["O 1.917", "O 1.920", "O 1.965", "O 1.986", "O 2.032"], "moment_bohr_magnetons": 0.79}], "notes": ["This cell's shape keeps only a mirror of the crystal's symmetry.", "Another site or form lies close, and the other methods might prefer it."]}, "lattice_strain": {"method": "r²SCAN in VASP 6.6.1 (our patched build): the doped cell's stress, less the undoped cell's and corrected for the plane waves' cutoff and the forces left on its atoms, over the host's stiffness. This is the strain that would free the cell, to first order, averaged over the dopant's orientations. It includes the free carriers' own effect. The bands below are at the undoped lattice, and the gap's further change is the undoped host's under this strain, in r²SCAN.", "known_error": "Against measured lattices, for 17 dopants in Si, Ge, diamond, GaAs, GaSb and two oxides, the median error in the strain over the dopants' density was 0.25 Å³, or 9%, with every sign right, which passed our check. In those oxides, Nb's in SrTiO₃ was 1% too large, and Sn's in In₂O₃ 37% too small. It has no layered host.", "mean_linear_strain_percent": 0.773, "by_axis_percent": {"across c": 0.906, "along c": 0.509}, "linear_strain_over_the_dopants'_density_ang3": 5.67, "gap's_further_change_eV": -0.083}, "bands": {"method": "Each method is a self-consistent run in VASP 6.6.1 (our patched build) on the structure above, with a Gaussian smearing of 0.08 eV and no spin–orbit coupling. Our own script unfolds its orbitals by projecting them on the host's Bloch states. A doped cell's band edge is where most of the weight of the host's edge state has gone, so the dopant's own states may lie in the gap beyond it. Where the dopant splits degenerate states, an edge or valley is the mean of those that fold onto one k-point of the cell. Changes are from the same cell with no dopant, and an edge's own shift is against the mean potential at the cores of the host's atoms beyond the dopant's neighbours. A share on an atom is that of the weight within all the atoms' spheres. Carriers count as free where over half of their orbital (or 35%, if that gives a whole number of them) lies on the host's few states nearest the edge, or nearly all on its nearest dozen, and the edge itself holds some. Two filled orbitals that share one such state evenly count as one. The plane waves reach 430 eV, with the PAW files Ga_d_GW, In_d_GW, O_GW, Ta_pv and Zn_GW. The undoped host's Fermi surface for that many carriers comes from fine k-meshes of its primitive cell, in the same method, at 0 K, and gives the rigid bands' values. The unfolded band's shift and slope at 2 pairs of k-points then give the values with the dopant, and those with the same carriers in a uniform background in its place. Those points lie away from the array's Bragg planes, on HSE06's surface for the nearest of 0.5, 1, 2 or 3 carriers in the cell. An ordered array also slows an orbital just by mixing in the host's states that it folds nearby, as a random alloy wouldn't. So the slope is divided by that which the same mixture of up to 14 of the nearest would have in the rigid bands. The Fermi level and the edges keep the array's repulsion between those states, except among nearly level ones, whose mean is taken. The optical mass is ne²/ε₀ωp², with ωp unscreened, so a measured plasma edge lies lower by about √ε∞. It has no enhancement by phonons. None of these functionals has the carriers' dynamical screening, which narrows a real doped crystal's gap, and only the hybrid has part of their exchange. The absorption edge is the lowest vertical transition that the carriers don't block, whether or not it's allowed, with no excitons or band tails. The band that holds no carriers is taken to shift as its edge does. The array folds host states near the conduction edge onto each other, and the dopant's self-consistent potential mixes them. The scattering potential is the root-mean-square matrix element between those that first become nearly level, about 1.51 eV from the edge and 0.73 Å⁻¹ apart, times the cell's volume. Where a second band is nearly level at the same wavevector, the mean includes the element with it too, which may be zero by symmetry. In the Born approximation the rate of scattering between them goes as its square. It isn't a mobility, and says nothing of scattering between other states. It's left out where the dopant mixes them strongly with further levels. Levels are from the doped cell's valence edge, and their ranges are over the k-points that were run. The dopant's own are the states with over a quarter of their weight on it, within the energies that were looked at.", "known_error": "The masses missed our check against measured plasma energies: for 10 pairs of host and dopant, HSE06's median error was 32%, and the meta-GGAs' 19 to 34%. In HSE06, Mo in In₂O₃ got no mass, and counts as a miss. P in Ge was within 1%, Sn in In₂O₃ about 10% too light, C in GaAs 45% too heavy, and Nb in SrTiO₃ 65% too light. Two labs' masses for Al in ZnO themselves differ by a factor of 1.8. The rise of the absorption edge, or of the Fermi level over the valence edge, missed our check: for 10 donors in oxides and GaN, HSE06's was always above the measured one, by a median of 0.24 eV, or 82%, and the meta-GGAs' by 0.23 to 0.29 eV. It had the right order in 39 of the 41 pairs of one lab's samples that differ by over 0.05 eV. The gap's narrowing by carriers missed our check: for Si in β-Ga₂O₃ and Zn in GaAs, HSE06 gave only about 12% of that inferred from measurements, and the meta-GGAs about 5%. In our tests on F in ZnO and Al in Si, a cutoff of 620 eV with finer grids moved the meta-GGAs' change of gap, Fermi level and mass by at most 1%. For Al in 54 atoms of Si, a finer k-mesh moved HSE06's by 3%, 1% and under 1%. The array's shape matters. For 147 dopants in two shapes of cell, scaled to one concentration, r²SCAN's change of gap differed by a median of 0.012 eV (28% of it), and for one in ten by over 0.04 eV, or more than its own size. Between two shapes of cell, for 120 donors and acceptors in r²SCAN, the dopant's effect on the Fermi level differed by a median of 0.006 eV (2% of its depth), and for one in ten by over 0.04 eV (9%). Its effect on the mass differed by under 4% of the mass for nine in ten. ", "HSE06, a screened hybrid": {"k_mesh": "2×2×2, shifted off Γ", "spin": "It was run without spin.", "outcome": "Each dopant gives 2 free electrons to the host's conduction band, or 2.7×10²¹ cm⁻³.", "undoped_gap_eV": 2.995, "gap_change_eV": -0.137, "conduction_edge": {"shift_eV": -0.259, "weight_kept_percent": 99, "on_the_dopant_percent": 1.1}, "valence_edge": {"shift_eV": -0.123, "weight_kept_percent": 88, "on_the_dopant_percent": 0.2}, "free_electrons": {"with_the_dopant": {"fermi_level_above_the_conduction_edge_eV": 1.914, "fermi_level_above_the_valence_edge_eV": 4.772, "absorption_edge's_rise_eV": 1.779, "optical_mass_in_electron_masses": 0.605, "unscreened_plasma_energy_eV": 2.49}, "undoped_in_a_uniform_background": {"gap_change_eV": -0.2, "fermi_level_above_the_conduction_edge_eV": 2.001, "absorption_edge's_rise_eV": 1.803, "optical_mass_in_electron_masses": 0.591, "unscreened_plasma_energy_eV": 2.52}, "undoped_with_rigid_bands": {"fermi_level_above_the_conduction_edge_eV": 1.896, "absorption_edge's_rise_eV": 1.898, "optical_mass_in_electron_masses": 0.617, "optical_mass_by_axis": {"across c": 0.513}, "unscreened_plasma_energy_eV": 2.47, "states_at_the_fermi_level_per_eV_cm3": 3e+21}}, "band_at_the_fermi_surface": {"slope_over_the_undoped_band's": 1.02, "at_each_pair_of_k_points": [1.0, 1.03], "with_only_the_seven_nearest_put_down_to_the_array": 1.01, "with_the_array's_own_slowing": 1.0, "weight_kept_percent": 95, "on_the_dopant_percent": 2.1, "mostly_in_its_shell": "d", "on_the_replaced_atom_when_undoped_percent": 2.1}, "scattering_potential_for_electrons_eV_ang3": 57.0, "dopant's_own_levels": [{"shell": "d", "lies": "in the conduction band", "mean_eV": 5.57, "range_eV": [5.25, 5.97], "filled_percent": 0, "on_the_dopant_percent": 60}], "energies_looked_at_eV": [-1.1, 6.4]}, "r²SCAN, a meta-GGA": {"k_mesh": "5×5×5, through Γ", "spin": "It was run without spin.", "outcome": "Each dopant gives 2 free electrons to the host's conduction band, or 2.7×10²¹ cm⁻³.", "undoped_gap_eV": 1.749, "gap_change_eV": 0.075, "conduction_edge": {"shift_eV": -0.032, "weight_kept_percent": 98, "on_the_dopant_percent": 1.1}, "valence_edge": {"shift_eV": -0.107, "weight_kept_percent": 91, "on_the_dopant_percent": 0.2}, "free_electrons": {"with_the_dopant": {"fermi_level_above_the_conduction_edge_eV": 1.8, "fermi_level_above_the_valence_edge_eV": 3.623, "absorption_edge's_rise_eV": 1.877, "optical_mass_in_electron_masses": 0.647, "unscreened_plasma_energy_eV": 2.41}, "undoped_in_a_uniform_background": {"gap_change_eV": -0.001, "fermi_level_above_the_conduction_edge_eV": 1.888, "absorption_edge's_rise_eV": 1.889, "optical_mass_in_electron_masses": 0.63, "unscreened_plasma_energy_eV": 2.44}, "undoped_with_rigid_bands": {"fermi_level_above_the_conduction_edge_eV": 1.875, "absorption_edge's_rise_eV": 1.878, "optical_mass_in_electron_masses": 0.636, "optical_mass_by_axis": {"across c": 0.54}, "unscreened_plasma_energy_eV": 2.43, "states_at_the_fermi_level_per_eV_cm3": 3.1e+21}}, "band_at_the_fermi_surface": {"slope_over_the_undoped_band's": 0.98, "at_each_pair_of_k_points": [0.98, 0.99], "with_only_the_seven_nearest_put_down_to_the_array": 0.98, "with_the_array's_own_slowing": 0.96, "weight_kept_percent": 94, "on_the_dopant_percent": 2.3, "mostly_in_its_shell": "d", "on_the_replaced_atom_when_undoped_percent": 2.0}, "scattering_potential_for_electrons_eV_ang3": 56.0, "dopant's_own_levels": [{"shell": "d", "lies": "in the conduction band", "mean_eV": 3.96, "range_eV": [3.81, 4.01], "filled_percent": 0, "on_the_dopant_percent": 61}, {"shell": "d", "lies": "in the conduction band", "mean_eV": 4.31, "range_eV": [3.98, 4.7], "filled_percent": 0, "on_the_dopant_percent": 58}], "energies_looked_at_eV": [-1.2, 5.3]}, "TASK, a meta-GGA made for band gaps": {"k_mesh": "5×5×5, through Γ", "spin": "It was run without spin.", "outcome": "Each dopant gives 2 free electrons to the host's conduction band, or 2.7×10²¹ cm⁻³.", "undoped_gap_eV": 2.671, "gap_change_eV": 0.023, "conduction_edge": {"shift_eV": -0.096, "weight_kept_percent": 98, "on_the_dopant_percent": 1.2}, "valence_edge": {"shift_eV": -0.119, "weight_kept_percent": 92, "on_the_dopant_percent": 0.2}, "free_electrons": {"undoped_in_a_uniform_background": {"gap_change_eV": -0.064, "fermi_level_above_the_conduction_edge_eV": 1.814, "absorption_edge's_rise_eV": 1.753, "optical_mass_in_electron_masses": 0.621, "unscreened_plasma_energy_eV": 2.46}, "undoped_with_rigid_bands": {"fermi_level_above_the_conduction_edge_eV": 1.793, "absorption_edge's_rise_eV": 1.796, "optical_mass_in_electron_masses": 0.636, "optical_mass_by_axis": {"across c": 0.53}, "unscreened_plasma_energy_eV": 2.43, "states_at_the_fermi_level_per_eV_cm3": 3.1e+21}}, "scattering_potential_for_electrons_eV_ang3": 63.0, "dopant's_own_levels": [{"shell": "d", "lies": "in the conduction band", "mean_eV": 4.5, "range_eV": [4.33, 4.55], "filled_percent": 1, "on_the_dopant_percent": 66}, {"shell": "d", "lies": "in the conduction band", "mean_eV": 4.56, "range_eV": [4.51, 4.74], "filled_percent": 0, "on_the_dopant_percent": 70}, {"shell": "d", "lies": "in the conduction band", "mean_eV": 5.24, "range_eV": [5.04, 5.45], "filled_percent": 0, "on_the_dopant_percent": 55}], "energies_looked_at_eV": [-1.2, 6.2], "notes": ["We couldn't follow the unfolded band at the sampled k-points, where the dopant mixes strongly with it or another band crosses it, so it's given no Fermi level or mass."]}, "LAK, a meta-GGA made for gaps and bonding": {"k_mesh": "5×5×5, through Γ", "spin": "It was run without spin.", "outcome": "Each dopant gives 2 free electrons to the host's conduction band, or 2.7×10²¹ cm⁻³.", "undoped_gap_eV": 1.981, "gap_change_eV": 0.098, "conduction_edge": {"shift_eV": -0.01, "weight_kept_percent": 99, "on_the_dopant_percent": 1.2}, "valence_edge": {"shift_eV": -0.108, "weight_kept_percent": 91, "on_the_dopant_percent": 0.2}, "free_electrons": {"with_the_dopant": {"fermi_level_above_the_conduction_edge_eV": 1.77, "fermi_level_above_the_valence_edge_eV": 3.849, "absorption_edge's_rise_eV": 1.87, "optical_mass_in_electron_masses": 0.639, "unscreened_plasma_energy_eV": 2.43}, "undoped_in_a_uniform_background": {"gap_change_eV": 0.033, "fermi_level_above_the_conduction_edge_eV": 1.855, "absorption_edge's_rise_eV": 1.89, "optical_mass_in_electron_masses": 0.62, "unscreened_plasma_energy_eV": 2.46}, "undoped_with_rigid_bands": {"fermi_level_above_the_conduction_edge_eV": 1.848, "absorption_edge's_rise_eV": 1.85, "optical_mass_in_electron_masses": 0.624, "optical_mass_by_axis": {"across c": 0.535}, "unscreened_plasma_energy_eV": 2.45, "states_at_the_fermi_level_per_eV_cm3": 3.1e+21}}, "band_at_the_fermi_surface": {"slope_over_the_undoped_band's": 0.98, "at_each_pair_of_k_points": [0.97, 0.98], "with_only_the_seven_nearest_put_down_to_the_array": 0.97, "with_the_array's_own_slowing": 0.95, "weight_kept_percent": 94, "on_the_dopant_percent": 2.8, "mostly_in_its_shell": "d", "on_the_replaced_atom_when_undoped_percent": 2.0}, "scattering_potential_for_electrons_eV_ang3": 53.0, "dopant's_own_levels": [{"shell": "d", "lies": "in the conduction band", "mean_eV": 4.14, "range_eV": [3.99, 4.18], "filled_percent": 0, "on_the_dopant_percent": 63}, {"shell": "d", "lies": "in the conduction band", "mean_eV": 4.47, "range_eV": [4.15, 4.88], "filled_percent": 0, "on_the_dopant_percent": 61}], "energies_looked_at_eV": [-1.2, 5.6]}}, "run_times": ["PBEsol relaxation of a doped cell in VASP, 12 runs (28 to 63 atoms): 91 to 1,441 s each on 8 vCPUs (AMD EPYC, Intel Xeon).", "r²SCAN relaxation of a doped cell in VASP, 10 runs (28 to 63 atoms): 220 to 9,877 s each on 32 vCPUs (AMD EPYC, Intel Xeon).", "r²SCAN relaxation of a doped cell in VASP, 2 runs (28 atoms): 741 to 1,486 s each on 16 vCPUs (Intel Xeon).", "r²SCAN bands of the doped cell in VASP (63 atoms): 2,200 s on 32 vCPUs (AMD EPYC).", "r²SCAN stress of the doped cell in VASP (63 atoms): 5,942 s on 32 vCPUs (AMD EPYC).", "r²SCAN stress of the undoped cell in VASP (63 atoms): 3,792 s on 32 vCPUs (AMD EPYC).", "r²SCAN bands of the undoped cell in VASP (63 atoms): 1,882 s on 32 vCPUs (AMD EPYC).", "r²SCAN bands of the undoped cell with carriers in a uniform background in VASP (63 atoms): 2,279 s on 32 vCPUs (AMD EPYC).", "TASK bands of the doped cell in VASP (63 atoms): 3,867 s on 32 vCPUs (AMD EPYC).", "TASK bands of the undoped cell in VASP (63 atoms): 5,241 s on 32 vCPUs (AMD EPYC).", "TASK bands of the undoped cell with carriers in a uniform background in VASP (63 atoms): 2,999 s on 32 vCPUs (AMD EPYC).", "LAK bands of the doped cell in VASP (63 atoms): 2,759 s on 32 vCPUs (AMD EPYC).", "LAK bands of the undoped cell in VASP (63 atoms): 2,930 s on 32 vCPUs (AMD EPYC).", "LAK bands of the undoped cell with carriers in a uniform background in VASP (63 atoms): 2,734 s on 32 vCPUs (AMD EPYC).", "HSE06 bands of the doped cell in VASP (63 atoms): 6,944 s on 32 vCPUs (AMD EPYC).", "HSE06 bands of the undoped cell in VASP (63 atoms): 8,267 s on 32 vCPUs (AMD EPYC).", "HSE06 bands of the undoped cell with carriers in a uniform background in VASP (63 atoms): 8,188 s on 32 vCPUs (Intel Xeon)."]}